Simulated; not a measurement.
{"formula": "Pd6Ag5Au", "space_group": "Cmmm", "property": "relaxed structure and formation energy", "method": {"name": "r²SCAN", "program": "dft", "known_error": "On alloys and other crystals with few anions or none in our tests, it missed measured formation enthalpies by 0.05 eV per atom and volumes by 1.5% on average. Its competing phases and elements may have used any of our builds. Put on one zero, their energies agreed within 0.13 meV per atom in nine of ten, but about one magnetic run in fifty ended in another state."}, "notes": ["A learned potential took the relaxation's first steps, and DFT finished it. No distortion of lower symmetry was looked for, except any that an order of spins or orbitals brings, so the crystal may be unstable against one.", "The values with spin–orbit coupling rest on a further run, with no atom moved. All the others leave it out.", "The hull is built from a list of measured and predicted phases of these elements, in the same method. Most of those were relaxed by a learned potential and then loosely by DFT, which in a few left the potential's cell as it was.", "In our tests the cohesive energies of 22 transition metals missed by 0.4 eV per atom on average, and a compound carries its elements' errors in proportion.", "The states at the Fermi level are averaged over about 0.1 eV.", "A label such as Pd1 counts that element's sites, in the structure's order.", "The formation energy is relative to fcc Pd (ferromagnetic in r²SCAN, unlike the real metal; the moments lower that metal by about 10 meV per Pd atom), fcc Ag and fcc Au."], "values": {"formation_energy_eV_per_atom": -0.071, "energy_above_hull_meV_per_atom": 15, "cohesive_energy_eV_per_atom": 3.6, "band_gap_eV": 0.0, "states_at_fermi_level_per_eV_per_atom": 0.39, "unenhanced_sommerfeld_coefficient_mJ_per_K2_per_mol_of_atoms": 0.92, "density_g_per_cm3": 11.87, "volume_Å3_per_atom": 16.02, "magnetic_order": "none", "formation_energy_with_spin_orbit_eV_per_atom": -0.072, "band_gap_with_spin_orbit_eV": 0.0, "states_at_fermi_level_with_spin_orbit_per_eV_per_atom": 0.4, "dimensions_of_bonding": 3, "is_polar": false, "nearest_neighbours_Å": {"Ag–Ag": 2.82, "Ag–Au": 2.82, "Pd–Pd": 2.82}, "neighbours": {"Pd1": "4 Pd at 2.82 Å, 2 Au at 2.83 Å and 6 Ag at 2.84 Å [cuboctahedron]", "Pd2": "4 Pd (2 at 2.82 and 2 at 2.83 Å), 7 Ag (5 at 2.83 and 2 at 2.84 Å) and 1 Au at 2.83 Å [cuboctahedron]", "Ag1": "4 Ag at 2.82 Å and 8 Pd (4 at 2.83 and 4 at 2.84 Å) [cuboctahedron]", "Ag2": "4 Ag at 2.82 Å and 8 Pd (6 at 2.83 and 2 at 2.84 Å) [cuboctahedron]", "Ag3": "2 Ag at 2.82 Å, 2 Au at 2.82 Å and 8 Pd (2 at 2.83 and 6 at 2.84 Å) [cuboctahedron]", "Au": "4 Ag at 2.82 Å and 8 Pd at 2.83 Å [cuboctahedron]"}, "shortest_distances_of_other_pairs_Å": {"Au–Au": 3.99}, "lowest_mixture_of_other_formulas": [{"formula": "PdAg", "space_group": "R-3m", "share_of_atoms": 0.667, "formation_energy_eV_per_atom": -0.076, "structure_is_from": "the Materials Project"}, {"formula": "Pd2AgAu", "space_group": "Imma", "share_of_atoms": 0.333, "formation_energy_eV_per_atom": -0.104, "structure_is_by_analogy": true}], "energy_above_that_mixture_meV_per_atom": 15}, "structure": {"cell": {"a": 3.992, "b": 11.963, "c": 8.053}, "sites": [["Pd", "4k", 0, 0, 0.25], ["Pd", "8n", 0, 0.3336, 0.2498], ["Ag", "2b", 0.5, 0, 0], ["Ag", "4i", 0, 0.1669, 0], ["Ag", "4j", 0, 0.167, 0.5], ["Au", "2c", 0.5, 0, 0.5]], "relaxed_in": "r²SCAN", "before_relaxation": {"source": "a calculated one from the Alexandria database", "space_group": "Cmmm", "cell": {"a": 4.069, "b": 12.145, "c": 8.051}, "sites": [["Pd", "4k", 0, 0, 0.2505], ["Pd", "8n", 0, 0.3337, 0.2498], ["Ag", "2b", 0.5, 0, 0], ["Ag", "4i", 0, 0.1669, 0], ["Ag", "4j", 0, 0.1669, 0.5], ["Au", "2c", 0.5, 0, 0.5]]}}, "notes_on_the_results": {"notes": ["Another structure of this formula, one from OQMD in space group C2/m, lies 13 meV per atom below the crystal. That structure has a formation energy of −0.084 eV per atom and 16.0 Å³ per atom, and is listed with 12 atoms in its primitive cell. On its own mesh of k-points, that structure's gap is zero in r²SCAN.", "No lower state came from starting with parallel spins."]}, "run_times": {"relaxation_and_ground_state": ["The learned potential PET-MAD, first guess at the structure, which DFT may not use (12 atoms): 16 s on 4 vCPUs (AMD EPYC).", "r²SCAN single point, 5 runs (12 atoms): from 22 s (162 k-points, light settings) to 52 s (432 k-points) on 4 vCPUs (Intel Xeon), summing to 3.1 min.", "r²SCAN relaxation (12 atoms, 216 k-points, 6 steps): 17 s on 16 vCPUs (Intel Xeon).", "r²SCAN single point with band energies (12 atoms, 240 k-points, bands at 217 k-points): 31 s on 16 vCPUs (Intel Xeon).", "r²SCAN single point with density of states (12 atoms, 96 k-points, 768-point k-mesh for the density of states): 19 s on 16 vCPUs (Intel Xeon).", "r²SCAN+SOC single point with density of states (12 atoms, 96 k-points, 768-point k-mesh for the density of states): 48 s on 16 vCPUs (Intel Xeon).", "Together these used 44 vCPU-minutes."]}}